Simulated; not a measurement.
{"formula": "LaY2Ag", "space_group": "P4mm", "property": "relaxed structure and formation energy", "method": {"name": "r²SCAN", "program": "dft", "known_error": "On alloys and other crystals with few anions or none in our tests, it missed measured formation enthalpies by 0.05 eV per atom and volumes by 1.5% on average. Its competing phases and elements may have used any of our builds. Put on one zero, their energies agreed within 0.13 meV per atom in nine of ten, but about one magnetic run in fifty ended in another state."}, "notes": ["A learned potential took the relaxation's first steps, and DFT finished it. No distortion of lower symmetry was looked for, except any that an order of spins or orbitals brings, so the crystal may be unstable against one.", "The hull is built from a list of measured and predicted phases of these elements, in the same method. Most of those were relaxed by a learned potential and then loosely by DFT, which in a few left the potential's cell as it was.", "In our tests the cohesive energies of 22 transition metals missed by 0.4 eV per atom on average, and a compound carries its elements' errors in proportion.", "The states at the Fermi level are averaged over about 0.1 eV.", "A label such as Y1 counts that element's sites, in the structure's order.", "The formation energy is relative to double hcp La, hcp Y (ferromagnetic in r²SCAN, unlike the real metal; the moments lower that metal by about 40 meV per Y atom) and fcc Ag.", "Our list of phases has no other structure of this formula, so none was compared.", "r²SCAN can give a metal moments that are too large, or that the real one lacks, and can choose the wrong order."], "caution": "Some of these results are doubtful; see the notes after them.", "structure": {"cell": {"a": 3.726, "c": 8.681}, "sites": [["La", "1a", 0, 0, 0], ["Y", "1a", 0, 0, 0.4303], ["Y", "1b", 0.5, 0.5, 0.7059], ["Ag", "1b", 0.5, 0.5, 0.2419]], "relaxed_in": "r²SCAN", "before_relaxation": {"source": "a calculated one from the Alexandria database", "space_group": "P4mm", "cell": {"a": 3.671, "c": 8.957}, "sites": [["La", "1a", 0, 0, 0], ["Y", "1a", 0, 0, 0.4286], ["Y", "1b", 0.5, 0.5, 0.7055], ["Ag", "1b", 0.5, 0.5, 0.2361]]}}, "values": {"formation_energy_eV_per_atom": -0.124, "energy_above_hull_meV_per_atom": 42, "cohesive_energy_eV_per_atom": 3.88, "band_gap_eV": 0.0, "states_at_fermi_level_per_eV_per_atom": 0.9, "unenhanced_sommerfeld_coefficient_mJ_per_K2_per_mol_of_atoms": 2.13, "density_g_per_cm3": 5.85, "volume_Å3_per_atom": 30.13, "magnetic_order": "antiferromagnetic", "kind_of_order_is_decided_in_this_method": true, "net_moment_μB_per_formula_unit": 0.0, "dimensions_of_bonding": 3, "is_polar": true, "nearest_neighbours_Å": {"Y–Ag": 3.1, "La–Ag": 3.37, "Y–Y": 3.56}, "neighbours": {"La": "4 Ag at 3.37 Å, 5 Y (4 at 3.67 and 1 at 3.74 Å) and 4 La at 3.73 Å", "Y1": "4 Ag at 3.10 Å, 8 Y (4 at 3.56 and 4 at 3.73 Å) and 1 La at 3.74 Å", "Y2": "8 Y (4 at 3.56 and 4 at 3.73 Å) and 4 La at 3.67 Å", "Ag": "4 Y at 3.10 Å, 4 La at 3.37 Å and 4 Ag at 3.73 Å"}, "lowest_mixture_of_other_formulas": [{"formula": "Y2Ag", "space_group": "Pnma", "share_of_atoms": 0.75, "formation_energy_eV_per_atom": -0.221, "structure_is_by_analogy": true}, {"formula": "La", "share_of_atoms": 0.25}], "energy_above_that_mixture_meV_per_atom": 42}, "notes_on_the_results": {"notes": ["Against the structure on which the magnetic orders were first compared, the lowest one's relaxation strains the crystal by up to 3.4% and shifts atoms by up to 0.07 Å."]}, "run_times": {"relaxation_and_ground_state": ["The learned potential PET-MAD, first guess at the structure, which DFT may not use (4 atoms): 12 s on 4 vCPUs (AMD EPYC).", "r²SCAN single point, 13 runs: from 21 s (4 atoms, 384 k-points, light settings) to 7.2 min (8 atoms, 243 k-points, spin-polarised, light settings) on 4 vCPUs (Intel Xeon), summing to 22 min.", "r²SCAN single point, 5 runs (8 atoms, spin-polarised): from 34 s (192 k-points, light settings) to 67 s (256 k-points, light settings) on 16 vCPUs (Intel Xeon), summing to 4.0 min.", "r²SCAN relaxation (4 atoms, 294 k-points, spin-polarised, 5 steps): 93 s on 4 vCPUs (Intel Xeon).", "r²SCAN relaxation, 3 runs (spin-polarised, 5 steps): from 13 s (8 atoms, 196 k-points) to 91 s (4 atoms, 1,800 k-points) on 16 vCPUs, summing to 2.6 min.", "r²SCAN single point, 3 runs (8 atoms, spin-polarised, light settings): from 2.5 min to 3.7 min (both of those: 192 k-points) on 4 vCPUs (Intel Xeon), summing to 9.2 min.", "r²SCAN single point with band energies (8 atoms, 900 k-points, bands at 124 k-points, spin-polarised): 70 s on 16 vCPUs (Intel Xeon).", "Together these used 4.3 vCPU-hours."]}}